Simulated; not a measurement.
{"formula": "BaMgO2", "space_group": "P3_121", "property": "relaxed structure and formation energy", "method": {"name": "r²SCAN", "program": "dft", "known_error": "On oxides and halides in our tests, it missed measured formation enthalpies by 0.07 eV per atom and volumes by 1% on average. Its competing phases and elements may have used any of our builds. Put on one zero, their energies agreed within 0.13 meV per atom in nine of ten, but about one magnetic run in fifty ended in another state."}, "notes": ["A learned potential took the relaxation's first steps, and DFT finished it. No distortion of lower symmetry was looked for, except any that an order of spins or orbitals brings, so the crystal may be unstable against one.", "The hull is built from a list of measured and predicted phases of these elements, in the same method. Most of those were relaxed by a learned potential and then loosely by DFT, which in a few left the potential's cell as it was.", "The formation energy is relative to bcc Ba, hcp Mg and O₂ molecules.", "Our list of phases has no other structure of this formula, so none was compared.", "The relaxed crystal is itself among the listed phases, one from the Materials Project.", "The gap in r²SCAN is typically 20 to 30% too narrow, by our tests."], "structure": {"cell": {"a": 5.901, "c": 6.753}, "sites": [["Ba", "3a", 0.3453, 0, "1/3"], ["Mg", "3b", 0.4248, 0, "5/6"], ["O", "6c", 0.1308, 0.702, 0.9599]], "relaxed_in": "r²SCAN", "before_relaxation": {"source": "a calculated one from the Materials Project", "space_group": "P3_121", "cell": {"a": 5.975, "c": 6.839}, "sites": [["Ba", "3a", 0.3464, 0, "1/3"], ["Mg", "3b", 0.4252, 0, "5/6"], ["O", "6c", 0.131, 0.7024, 0.9599]]}}, "values": {"formation_energy_eV_per_atom": -2.811, "energy_above_hull_meV_per_atom": 55, "cohesive_energy_eV_per_atom": 5.17, "band_gap_eV": 3.79, "gap_is_direct": false, "least_direct_gap_eV": 3.88, "density_g_per_cm3": 4.74, "volume_Å3_per_atom": 16.97, "magnetic_order": "none", "dimensions_of_bonding": 3, "is_polar": false, "nearest_neighbours_Å": {"Mg–O": 1.94, "Ba–O": 2.69}, "neighbours": {"Ba": "8 O at 2.69 to 3.25 Å and 2 Mg at 3.17 Å", "Mg": "4 O (2 at 1.94 and 2 at 1.99 Å) [MgO₄ tetrahedron, angles 102 to 128°]", "O": "2 Mg at 1.94 and 1.99 Å (149° apart) and 4 Ba at 2.69 to 3.25 Å"}, "shortest_distances_of_other_pairs_Å": {"Mg–Mg": 3.79}, "lowest_mixture_of_other_formulas": [{"formula": "BaO", "space_group": "Fm-3m", "share_of_atoms": 0.5, "formation_energy_eV_per_atom": -2.759, "structure_is_from": "the Materials Project"}, {"formula": "MgO", "space_group": "Fm-3m", "share_of_atoms": 0.5, "formation_energy_eV_per_atom": -2.973, "structure_is_from": "the Materials Project"}], "energy_above_that_mixture_meV_per_atom": 55}, "notes_on_the_results": {"notes": ["Through its 8 O, Ba shares faces with 4 Ba and 2 Mg, edges with 2 Ba and 4 Mg, and corners with 8 Ba and 2 Mg. Through its 4 O, Mg shares faces with 2 Ba, edges with 4 Ba, and corners with 2 Ba and 4 Mg (Mg–O–Mg 149°).", "No moments survive from a start with parallel spins.", "The band gap is indirect, from M to Γ. The least direct gap lies at Γ."]}, "run_times": {"relaxation_and_ground_state": ["r²SCAN single point, 2 runs (12 atoms): 13 s (4×4×4 k-mesh, spin-polarised) and 13 s (243 k-points) on 4 vCPUs (Intel Xeon 6975P-C).", "r²SCAN relaxation (12 atoms, 4×4×4 k-mesh, 4 steps): 8 s on 4 vCPUs (AMD EPYC 9R45).", "r²SCAN single point with band energies, 2 runs (12 atoms, 4×4×4 k-mesh): 10 s (bands at 9 k-points) and 31 s (bands at 39 k-points) on 4 vCPUs (Intel Xeon).", "Together these used 5.0 vCPU-minutes."]}}